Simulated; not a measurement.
{"formula": "CaScAg6", "space_group": "C2/m", "property": "relaxed structure and formation energy", "method": {"name": "r²SCAN", "program": "dft", "known_error": "On alloys and other crystals with few anions or none in our tests, it missed measured formation enthalpies by 0.05 eV per atom and volumes by 1.5% on average. Its competing phases and elements may have used any of our builds. Put on one zero, their energies agreed within 0.13 meV per atom in nine of ten, but about one magnetic run in fifty ended in another state."}, "notes": ["A learned potential took the relaxation's first steps, and DFT finished it. No distortion of lower symmetry was looked for, except any that an order of spins or orbitals brings, so the crystal may be unstable against one.", "The hull is built from a list of measured and predicted phases of these elements, in the same method. Most of those were relaxed by a learned potential and then loosely by DFT, which in a few left the potential's cell as it was.", "In our tests the cohesive energies of 22 transition metals missed by 0.4 eV per atom on average, and a compound carries its elements' errors in proportion.", "The states at the Fermi level are averaged over about 0.1 eV.", "A label such as Ag1 counts that element's sites, in the structure's order.", "The formation energy is relative to fcc Ca, hcp Sc (ferromagnetic in r²SCAN, unlike the real metal; the moments lower that metal by about 40 meV per Sc atom) and fcc Ag.", "Our list of phases has no other structure of this formula, so none was compared."], "structure": {"cell": {"a": 9.426, "b": 4.229, "c": 8.608, "beta": 116.78}, "sites": [["Ca", "2a", 0, 0, 0], ["Sc", "2c", 0, 0, 0.5], ["Ag", "4i", 0.2427, 0, 0.8619], ["Ag", "4i", 0.2524, 0, 0.3825], ["Ag", "4i", 0.498, 0, 0.2599]], "relaxed_in": "r²SCAN", "before_relaxation": {"source": "a calculated one from the Alexandria database", "space_group": "C2/m", "cell": {"a": 9.583, "b": 4.238, "c": 8.685, "beta": 116.69}, "sites": [["Ca", "2a", 0, 0, 0], ["Sc", "2c", 0, 0, 0.5], ["Ag", "4i", 0.2423, 0, 0.8628], ["Ag", "4i", 0.2522, 0, 0.3822], ["Ag", "4i", 0.4983, 0, 0.2604]]}}, "values": {"formation_energy_eV_per_atom": -0.168, "energy_above_hull_meV_per_atom": 67, "cohesive_energy_eV_per_atom": 3.08, "band_gap_eV": 0.0, "states_at_fermi_level_per_eV_per_atom": 0.47, "unenhanced_sommerfeld_coefficient_mJ_per_K2_per_mol_of_atoms": 1.1, "density_g_per_cm3": 7.94, "volume_Å3_per_atom": 19.14, "magnetic_order": "none", "dimensions_of_bonding": 3, "is_polar": false, "nearest_neighbours_Å": {"Ag–Ag": 2.91, "Sc–Ag": 2.92, "Ca–Ag": 3.02}, "neighbours": {"Ca": "12 Ag at 3.02 to 3.08 Å [cuboctahedron]", "Sc": "12 Ag at 2.92 to 2.98 Å [cuboctahedron]", "Ag1": "1 Sc at 2.92 Å, 8 Ag at 2.93 to 3.18 Å and 3 Ca (1 at 3.02 and 2 at 3.03 Å) [cuboctahedron]", "Ag2": "8 Ag at 2.91 to 3.01 Å, 3 Sc (2 at 2.97 and 1 at 2.98 Å) and 1 Ca at 3.07 Å [cuboctahedron]", "Ag3": "8 Ag at 2.91 to 3.18 Å, 2 Sc at 2.95 Å and 2 Ca at 3.08 Å [cuboctahedron]"}, "lowest_mixture_of_other_formulas": [{"formula": "Ca2Ag7", "space_group": "Cmcm", "share_of_atoms": 0.562, "formation_energy_eV_per_atom": -0.218, "structure_is_from": "the Materials Project"}, {"formula": "ScAg2", "space_group": "I4/mmm", "share_of_atoms": 0.281, "formation_energy_eV_per_atom": -0.292, "structure_is_from": "the Materials Project"}, {"formula": "ScAg4", "space_group": "I4/m", "share_of_atoms": 0.156, "formation_energy_eV_per_atom": -0.187, "structure_is_from": "the Materials Project"}], "energy_above_that_mixture_meV_per_atom": 67}, "notes_on_the_results": {"notes": ["No lower state came from starting with parallel or opposed spins."]}, "run_times": {"relaxation_and_ground_state": ["The learned potential PET-MAD, first guess at the structure, which DFT may not use (8 atoms): 12 s on 4 vCPUs (AMD EPYC).", "r²SCAN single point, 7 runs (8 atoms): from 7 s (240 k-points, light settings) to 37 s (240 k-points, spin-polarised, light settings) on 4 vCPUs, summing to 2.4 min.", "r²SCAN single point, 5 runs: from 10 s to 46 s (both of those: 16 atoms, 120 k-points, spin-polarised, light settings) on 16 vCPUs, summing to 2.4 min.", "r²SCAN relaxation (8 atoms, 288 k-points, 5 steps): 20 s on 16 vCPUs (AMD EPYC).", "r²SCAN single point with band energies (8 atoms, 288 k-points, bands at 432 k-points): 8 s on 16 vCPUs (AMD EPYC).", "Together these used 56 vCPU-minutes."]}}